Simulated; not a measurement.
{"formula": "LiBH4", "space_group": "Pnma", "property": "Seebeck coefficient against doping and temperature", "of": {"carriers": "electrons"}, "method": {"name": "Boltzmann equation at a constant relaxation time, on r²SCAN's bands with spin–orbit coupling", "program": "The DFT code and BoltzTraP2 26.3.1", "known_error": "In our only tests with gaps over 1 eV in r²SCAN, on three oxides and TiCoSb, whose gaps reach 2.2 eV, it fell short of all 14 measured coefficients, typically by a third."}, "notes": ["BoltzTraP2 interpolated the bands from 213 k-points that symmetry leaves distinct, and misses further points near the edges by about 2 meV.", "Each mass is that of one parabolic band with as many electrons and the same conductivity or Seebeck coefficient.", "The values without an axis are for grains of all orientations side by side.", "While one sign of carrier conducts, the coefficient depends on how the relaxation time changes with energy, and not on its length. The second set of values has scattering in proportion to the density of states, which in doped crystals missed measurements by more, nearly always falling short, and sometimes had the wrong sign.", "Doping only moves the Fermi level in the static crystal's bands, which is crude at 10²¹ per cm³. Phonon drag and polarons are left out, and whether the crystal can be so doped or so heated isn't calculated.", "The remaining notes are on the crystal's structure and ground state.", "The gap in r²SCAN is typically 20 to 30% too narrow, by our tests."], "caution": "Some of these results are doubtful; see the notes after them.", "values": {"net_doping_per_cm3": [1e+18, 1e+19, 1e+20, 1e+21], "seebeck_coefficient_microvolt_per_K": {"300 K": [-664, -467, -283, -130], "600 K": [-784, -586, -389, -202], "900 K": [-831, -632, -434, -240]}, "seebeck_coefficient_with_scattering_by_density_of_states_microvolt_per_K": {"300 K": [-517, -322, -150, -65], "600 K": [-672, -475, -282, -123], "900 K": [-758, -560, -364, -185]}, "seebeck_coefficient_by_axis_microvolt_per_K": {"a": {"300 K": [-660, -463, -275, -126], "600 K": [-780, -582, -385, -200], "900 K": [-829, -631, -433, -239]}, "b": {"300 K": [-672, -475, -290, -128], "600 K": [-780, -581, -384, -195], "900 K": [-823, -625, -427, -232]}, "c": {"300 K": [-646, -450, -276, -147], "600 K": [-804, -606, -410, -227], "900 K": [-854, -656, -458, -264]}}, "conductivity_over_relaxation_time_1e18_per_ohm_m_s": {"300 K": [0.019, 0.19, 1.9, 17], "600 K": [0.015, 0.15, 1.5, 14], "900 K": [0.012, 0.12, 1.2, 12]}, "conductivity_over_relaxation_time_by_axis_1e18_per_ohm_m_s": {"a": {"300 K": [0.017, 0.17, 1.7, 15], "600 K": [0.013, 0.13, 1.3, 12], "900 K": [0.01, 0.1, 1.0, 9.7]}, "b": {"300 K": [0.032, 0.32, 3.1, 30], "600 K": [0.025, 0.25, 2.5, 23], "900 K": [0.02, 0.2, 1.9, 18]}, "c": {"300 K": [0.0094, 0.093, 0.86, 7.8], "600 K": [0.0077, 0.077, 0.76, 7.3], "900 K": [0.0068, 0.068, 0.68, 6.6]}}, "fermi_level_above_the_conduction_band_bottom_eV": {"300 K": [-0.12, -0.06, 0.01, 0.1], "600 K": [-0.32, -0.2, -0.08, 0.06], "900 K": [-0.55, -0.37, -0.19, 0.0]}, "conductivity_mass_in_electron_masses": {"300 K": [1.4, 1.4, 1.5, 1.6], "600 K": [1.8, 1.8, 1.9, 2.0], "900 K": [2.3, 2.3, 2.3, 2.4]}, "seebeck_mass_in_electron_masses": {"300 K": [3.7, 3.8, 4.1, 5.0], "600 K": [4.7, 4.7, 4.8, 4.9], "900 K": [4.5, 4.5, 4.5, 4.5]}, "highest_power_factor_over_relaxation_time_1e10_W_per_m_K2_s": {"300 K": 30, "600 K": 58, "900 K": 66}, "doping_at_that_power_factor_per_cm3": {"300 K": 1e+21, "600 K": 1e+21, "900 K": 1e+21}, "seebeck_coefficient_at_that_power_factor_microvolt_per_K": {"300 K": -130, "600 K": -202, "900 K": -240}, "gap_of_these_bands_eV": 7.61}, "structure": {"cell": {"a": 7.189, "b": 4.369, "c": 6.548}, "sites": [["Li", "4c", 0.1563, 0.25, 0.1138], ["B", "4c", 0.3105, 0.25, 0.4257], ["H", "4c", 0.4038, 0.25, 0.2695], ["H", "4c", 0.4105, 0.25, 0.5757], ["H", "8d", 0.2099, 0.0258, 0.4243]], "relaxed_in": "r²SCAN", "starting_structure": "a calculated one from the Materials Project"}, "ground_state": {"method": "r²SCAN", "program": "dft", "energy_above_hull_meV_per_atom": 0, "magnetic_order": "none"}, "notes_on_the_results": {"notes": ["The bands have a gap of 7.61 eV, against a gap of 7.61 eV without spin–orbit coupling.", "Within 0.3 eV of their bottom, the conduction bands have minima at Γ (one valley), at a point near k = (0, 0.38, 0) (2 valleys, 0.03 eV higher), at Γ (one valley, 0.09 eV higher), at the zone-boundary point k = (0, 0, 0.5) (one valley, 0.09 eV higher) and further off at other points. Here k is in the reciprocal axes of the conventional cell. Valleys with a barrier of under 15 meV between them count as one.", "The highest power factor is sought among the dopings of 10¹⁷ to 10²¹ per cm³ that give the coefficient the carriers' own sign, and leave the Fermi level within 0.5 eV of the gap. At 300, 600 and 900 K it is still rising at one of those limits."]}, "run_times": {"this_property": ["r²SCAN+SOC single point with band energies, 3 runs (24 atoms, 48 k-points): from 7 s (bands at 14 k-points) to 20 s (bands at 45 k-points) on 16 vCPUs (Intel Xeon), summing to 45 s.", "BoltzTraP2, band interpolation and Boltzmann transport (24 atoms, 16 bands, 213 irreducible k-points): 5 s on 4 vCPUs (AMD EPYC).", "BoltzTraP2, band interpolation and search for valleys (24 atoms, 16 bands, 213 irreducible k-points): 2 s on 4 vCPUs (AMD EPYC).", "Together these used 12 vCPU-minutes."]}}